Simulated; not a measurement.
{"formula": "ZnRhTeO6", "space_group": "P-31c", "property": "dielectric response", "method": {"name": "PBEsol+U (U = 3.5 eV on Rh) perturbation theory, at 0 K", "program": "dft", "known_error": "In our tests of PBEsol on magnetic insulators, nearly all with a U, the electronic permittivity was typically 17% above the measured one (17 crystals, whose mean errors ran from 5 to 40%), and the static one typically 15% off, mostly too high, and at worst by about 43% (19, many measured at room temperature), but no tested crystal had a moment on a 4d or 5d metal."}, "notes": ["HSE06, or a U, can also open a gap in a crystal that is really a metal, and an insulator's response then doesn't apply to it.", "The remaining notes are on the crystal's structure and ground state.", "Without a U, r²SCAN can turn an insulating oxide or halide with moments into a metal.", "The magnetic orders were compared without spin–orbit coupling, which is strong on Rh, and can change which is lowest.", "r²SCAN can give a metal moments that are too large, or that the real one lacks, and can choose the wrong order."], "caution": "Some of these results are doubtful; see the notes after them.", "structure": {"cell": {"a": 5.108, "c": 8.853}, "sites": [["Zn", "2b", 0, 0, 0], ["Rh", "2c", "1/3", "2/3", 0.25], ["Te", "2d", "2/3", "1/3", 0.25], ["O", "12i", 0.006, 0.3525, 0.6319]], "relaxed_in": "r²SCAN", "starting_structure": "a calculated one from the Alexandria database"}, "values": {"static_permittivity": null, "electronic_permittivity": null, "ionic_permittivity": null, "refractive_index": null, "principal_refractive_indices": null, "birefringence": null, "reflectance_below_the_gap": null, "electronic_polarisability_Å3_per_formula_unit": null, "static_permittivity_tensor": null, "electronic_permittivity_tensor": null, "born_charges_e": null, "infrared_active_frequencies_cm-1": null, "permittivity_that_each_adds": null, "other_optical_frequencies_cm-1": null, "highest_polar_longitudinal_frequency_cm-1": null}, "ground_state": {"method": "r²SCAN", "program": "dft", "energy_above_hull_meV_per_atom": 60, "magnetic_order": "ferromagnetic"}, "notes_on_the_results": {"notes": ["No permittivity is given. In r²SCAN the gap is under 0.3 eV, so the crystal was relaxed again in PBEsol+U, with a U of 3.5 eV on Rh. These results are for that crystal, and the structure that is given is the one from which it began. The new cell is 0.4% smaller. In PBEsol+U the crystal has no gap, so it screens a steady field completely.", "The crystal has no gap in r²SCAN, and a separate run found one of 0.69 eV in HSE06. That gap is without spin–orbit coupling, which could narrow or close it."]}, "run_times": {"this_property": ["PBEsol+U single point, 12 runs (18 atoms, spin-polarised): from 10 s (30 k-points, light settings) to 46 s (48 k-points) on 4 vCPUs (Intel Xeon), summing to 4.6 min.", "PBEsol+U search for the lowest filling of the orbitals, 2 runs (18 atoms, 18 k-points, spin-polarised, light settings): 12 to 87 s each on 4 vCPUs (Intel Xeon).", "PBEsol+U relaxation, 2 runs (18 atoms, spin-polarised): 44 s (432 k-points, 2 steps) and 59 s (180 k-points, 8 steps) on 16 vCPUs.", "PBEsol+U single point with band energies, 3 runs (18 atoms, 432 k-points, spin-polarised): from 33 s (bands at 57 k-points) to 61 s (bands at 294 k-points) on 16 vCPUs (Intel Xeon), summing to 2.2 min.", "Together these used 89 vCPU-minutes."]}}